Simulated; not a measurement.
{"formula": "BaHg2F8", "space_group": "I422", "property": "effective masses", "method": {"name": "r²SCAN without spin–orbit coupling or phonons, as the bare bands' conductivity masses, averaged over each edge's carriers at 300 K", "program": "The DFT code and BoltzTraP2 26.3.1"}, "notes": ["A carrier's mass is the harmonic mean over directions.", "The distance to the next band is the least at one k-point, among the states within 0.1 eV of the edge.", "Spin–orbit coupling on its heavy atoms can change the masses markedly.", "The moments are held in their order, which a real crystal may have lost at 300 K. Another order, even of nearly the same energy, can halve or double a heavy mass.", "Values are capped at 50 mₑ. A heavier mass is only rough, and the interpolation's noise can make it far too light.", "The remaining notes are on the crystal's structure and ground state.", "r²SCAN can choose the wrong magnetic order, or give one to a crystal that really has none."], "caution": "Some of these results are doubtful; see the notes after them.", "values": {"electron_mass_mₑ": "over 50", "electron_masses_by_direction_mₑ": {"in the ab plane": "over 50", "along c": "over 50"}, "electron_density_of_states_mass_mₑ": 37, "effective_density_of_conduction_states_at_300_K_per_cm3": 5.7e+21, "distance_to_the_next_conduction_band_of_its_spin_eV": 0.0, "hole_mass_mₑ": "over 50", "hole_masses_by_direction_mₑ": {"in the ab plane": 46, "along c": "over 50"}, "hole_density_of_states_mass_mₑ": 25, "effective_density_of_valence_states_at_300_K_per_cm3": 3.1e+21, "distance_to_the_next_valence_band_of_its_spin_eV": 0.0}, "structure": {"cell": {"a": 5.658, "c": 12.501}, "sites": [["Ba", "2a", 0, 0, 0], ["Hg", "4d", 0, 0.5, 0.25], ["F", "16k", 0.1859, 0.3047, 0.8598]], "relaxed_in": "r²SCAN", "starting_structure": "a calculated one from the Alexandria database"}, "ground_state": {"method": "r²SCAN", "program": "dft", "energy_above_hull_meV_per_atom": 18, "magnetic_order": "antiferromagnetic", "kind_of_order_is_decided_in_this_method": false}, "notes_on_the_results": {"notes": ["Electrons: 67 mₑ in the ab plane and 1600 along c, with a harmonic mean of 98. Their density-of-states mass, with all bands and valleys, is 37.1 mₑ. At the edge's own wavevector, the next band of its spin lies 0.02 eV higher. Among the states within 0.1 eV of the edge, that vertical distance falls to zero.", "Holes: 46.5 mₑ in the ab plane and 1100 along c, with a harmonic mean of 68. Their density-of-states mass, with all bands and valleys, is 24.8 mₑ. Two bands of one spin meet at the edge, to within 5 meV.", "The gap of these bands, 1.04 eV, is well under HSE06's, 2.35, so their edges may be other states than the real ones, or have other shapes.", "The magnetic cell is twice as large as the crystal's primitive cell. That folds the bands, so the next band can be the same one, brought from another wavevector.", "The remaining notes are on the crystal's structure and ground state.", "Another structure of this formula, one built by analogy with a form of BaSc₂F₈, in space group C2, lies 17 meV per atom below the crystal.", "The magnetic order is undecided, since the lowest states are too close to rank with confidence.", "The gap depends on the order: in r²SCAN and on the same k-points, another state, with a net moment of 2.0 μB per formula unit, has a gap that is 0.11 eV narrower.", "At its size, the gap in r²SCAN is typically 20 to 40% too narrow, by our tests, and can be under half the real one."], "on_the_method": {"known_error": "We have no test on magnets or on bands as narrow as its electrons' and holes', whose masses depend strongly on the functional, and whose real carriers often hop as small polarons."}}, "run_times": {"this_property": ["r²SCAN single point with band energies, 5 runs (22 atoms, 100 k-points, spin-polarised): from 18 s (bands at 1 k-point) to 3.8 min (bands at 320 k-points) on 16 vCPUs, summing to 6.2 min.", "BoltzTraP2, band interpolation and Boltzmann transport (22 atoms, 8 bands, 29 irreducible k-points): 4 s on 4 vCPUs (AMD EPYC).", "Together these used 99 vCPU-minutes."]}}